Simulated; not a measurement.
{"formula": "La7Bi", "space_group": "Fm-3m", "property": "plasma frequency and Fermi velocity", "method": {"name": "r²SCAN", "program": "The DFT code and BoltzTraP2 26.3.1", "known_error": "In our tests on 28 metals, its plasma frequencies missed the measured ones by 13% in the median and were mostly too high, most of all in the magnets Fe and FeSn, at 1.7 and 2.6 times the measured."}, "notes": ["BoltzTraP2 interpolated the bands from 455 irreducible k-points. The sums over the Fermi surface are at 300 K, without spin–orbit coupling. The plasma frequency is Drude's, unscreened. All electrons are taken to have one mean free path λ, which isn't calculated. Correlations that make electrons heavier are left out."], "values": {"plasma_frequency_eV": 2.95, "rms_fermi_velocity_1e5_m_per_s": 3.73, "resistivity_times_mean_free_path_1e-16_ohm_m2": 22.6}, "structure": {"cell": {"a": 10.3}, "sites": [["La", "4a", 0, 0, 0], ["La", "24d", 0, 0.25, 0.25], ["Bi", "4b", 0.5, 0.5, 0.5]], "relaxed_in": "r²SCAN", "starting_structure": "a calculated one from the Alexandria database"}, "ground_state": {"method": "r²SCAN", "program": "dft", "energy_above_hull_meV_per_atom": 66, "magnetic_order": "none"}, "notes_on_the_results": {"notes": ["On their own k-mesh, these sums have 0.82 states per eV and atom at the Fermi level."]}, "run_times": {"this_property": ["r²SCAN single point with band energies, 3 runs (8 atoms, 6×6×6 k-mesh): from 17 s (bands at 20 k-points) to 22 s (bands at 84 k-points) on 4 vCPUs (AMD EPYC), summing to 60 s.", "r²SCAN single point with band energies, 6 runs (8 atoms, 6×6×6 k-mesh): from 13 s (bands at 195 k-points) to 61 s (bands at 455 k-points) on 16 vCPUs, summing to 2.6 min.", "BoltzTraP2, band interpolation and Boltzmann transport, 5 runs (8 atoms): from 3 s (9 bands, 20 irreducible k-points) to 7 s (10 bands, 455 irreducible k-points) on 4 vCPUs (AMD EPYC), summing to 23 s.", "Together these used 48 vCPU-minutes."]}}